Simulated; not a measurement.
{"formula": "CaBiAlO4", "space_group": "Cmcm", "property": "refractive index and optical absorption", "method": {"name": "r²SCAN by independent particles, moved to HSE06's gap, without excitons, local fields, phonons or spin–orbit coupling", "program": "dft", "known_error": "In our tests on 54 crystals with direct gaps over 1.2 eV, it missed the refractive index measured below the gap by 3% on average, while Abbe numbers were about a quarter too high, and absorption near the edge was often only half the measured."}, "notes": ["If p, d or f levels of Bi form a band edge, spin–orbit coupling mixes them, which can brighten a weak or forbidden transition, though not one that parity forbids.", "The onsets share the error of HSE06's gap. In our tests on 56 compounds of Tl, Pb or Bi, HSE06 without spin–orbit coupling missed the measured gap by 0.5 eV on average, and was usually too wide.", "Coordinates of k are in the reciprocal axes of the conventional cell.", "The remaining notes are on the crystal's structure and ground state.", "With spin–orbit coupling a gap in r²SCAN is usually too narrow, so it needn't be nearer the real one than the gap without."], "caution": "Some of these results are doubtful; see the notes after them.", "structure": {"cell": {"a": 5.912, "b": 9.34, "c": 7.184}, "sites": [["Ca", "4a", 0, 0, 0], ["Bi", "4c", 0, 0.3291, 0.25], ["Al", "4c", 0, 0.6476, 0.25], ["O", "8f", 0, 0.2458, 0.5533], ["O", "8g", 0.2268, 0.5175, 0.25]], "relaxed_in": "r²SCAN", "starting_structure": "a calculated one from the Alexandria database"}, "values": {"refractive_index_at_long_wavelengths": 2.08, "electronic_permittivity": 4.31, "refractive_index_at_589_nm": 2.16, "refractive_index_at_589_nm_by_polarisation": {"along a": 2.12, "along b": 2.19, "along c": 2.18}, "birefringence_at_long_wavelengths": 0.074, "birefringence_at_589_nm": 0.069, "abbe_number": 16, "onset_of_direct_absorption_at_1_per_μm_eV": 3.58, "onset_above_band_gap_eV": 0.69, "onset_of_direct_absorption_at_10_per_μm_eV": 3.63, "direct_absorption_at_589_nm_per_μm": 0, "efficiency_of_an_ideal_solar_cell_0.5_μm_thick_by_direct_absorption_percent": 0.8}, "ground_state": {"method": "r²SCAN", "program": "dft", "energy_above_hull_meV_per_atom": 104, "magnetic_order": "none"}, "notes_on_the_results": {"notes": ["Every transition is moved up by 0.63 eV, which makes the least direct gap 3.49 eV, as in HSE06. The band gap in HSE06 is 2.89 eV, and without phonons nothing is absorbed between the two.", "The transition across r²SCAN's least direct gap, at a point near k = (0.04, 1, 0.31), is forbidden or nearly so: its Kane energy 2|p|²/m is under 0.01 eV. The first transition at that point whose mean Kane energy is 1 eV or more lies 0.51 eV higher.", "Up to 10 eV, the mean ε₂, smoothed by 0.1 eV, has peaks of 4.9 at 5.8 eV and 4.5 at 7.3 eV.", "Sunlight (AM1.5G) offers 2.5 mA/cm² above the band gap of 2.89 eV, of which a film 500 nm thick on a mirror, with no reflection at its front, absorbs 0.3 by direct transitions. With only the radiative loss of a perfect absorber with that gap, a film's efficiency would be 0.8%. With so indirect a gap a real film also absorbs with a phonon's help, as silicon does, and could be far more efficient.", "Spin–orbit coupling, which is left out, narrows the least direct gap by 0.66 eV, and may move the onsets by as much. A solar cell's efficiency could be far from this one.", "The remaining notes are on the crystal's structure and ground state.", "Without spin–orbit coupling, a wide gap in r²SCAN of an oxide of Bi is typically within about 10% of the measured edge of absorption."]}, "run_times": {"this_property": ["HSE06 single point with band energies (14 atoms, 48 k-points, bands at 5 k-points): 18 s on 16 vCPUs (AMD EPYC).", "r²SCAN single point with independent-particle optics (14 atoms, 96 k-points, 48-point k-mesh for the optics, 105 bands, k·p interpolation between the k-points): 65 s on 4 vCPUs (AMD EPYC).", "r²SCAN single point with independent-particle optics (14 atoms, 96 k-points, 1 k-point for the optics, 33 empty bands): 14 s on 4 vCPUs (AMD EPYC).", "Together these used 10 vCPU-minutes."]}}